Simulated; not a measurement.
{"property": "core-level binding energies and their shifts (XPS)", "surface": "bare Cu(100)", "species": "SiMe2(NMe2)2 (bis(dimethylamino)dimethylsilane), adsorbed whole. 2 of its N are each bonded to 1 Cu of the surface.", "structure_from": "r²SCAN+rVV10 in our DFT code relaxed it, after a search with a learned potential. It's the lowest structure found in which the adsorbate stays whole, and its reactions, which may lead lower, weren't searched for. In that functional it lies at -1.39 eV from the clean slab and the free adsorbate.", "slab": "The slab was cut from the bulk crystal, with 4 atomic layers. The lowest 2 are held at the bulk's places. Here its cell has 64 Cu, Si, 6 C, 18 H and 2 N in all, on 1.01 nm², which makes 0.99 of the added species per nm².", "definition": "A binding energy is the energy that takes one electron out of that atom's core shell, with the other electrons relaxed and the nuclei held, as in the main line of an X-ray photoelectron spectrum (XPS). It counts from the Fermi level. For a shift from a gas, the clean face's work function is added. A shift is this line less the other, so that a positive one is a higher binding energy. Its initial-state part is the change in the depth of the shell's Kohn–Sham level without a hole, and its final-state part is the rest, which is negative where the hole is better screened. Satellites, multiplets and vibrations are left out.", "method": "Plane-wave PAW DFT in VASP 6.6.1, in r²SCAN, RPBE and PBEsol, all on that one structure, with a cutoff of 450 eV, real-space projectors, Gaussian smearing of 0.15 eV, a shifted 4×4 mesh, and the Coulomb kernel cut off across the vacuum. The PAW files are Cu, Si_GW, C, H and N_GW. Each energy is the difference of two self-consistent total energies, with and without the hole (ΔSCF). The hole is spherical and has no spin, and the rest of the core is frozen. The runs have no spin. The electron goes to the Fermi level. Our own classical correction, for a charge and its mirror image with the calculated dipole, takes out the repulsion of the hole's periodic images. Charges are Bader's, from critic2, and count the hole's own. They're only a rough guide to a shift, since a hole makes its atom's basin swell, and the border between two atoms of one element moves easily. So a species' gain of Bader electrons overstates what the hole draws from the slab, most of all where its atom is bonded to the surface. A bond here is a distance within about 0.4 Å of the sum of two covalent radii.", "scale": "The calculation gives only differences, so each functional is made to match one measured line of each element, which no shift depends on: Si 2p3/2 at 107.1 eV in SiH4 gas (our estimate from the 107.3 eV that Ozaki et al., 2016 give for Si 2p, which we take for the doublet's centre); N 1s at 405.52 eV in NH3 gas (as given by Jana and Herbert, 2023); C 1s at 290.84 eV in CH4 gas (as given by Wang and Chong, 2025); Cu 2p3/2 at 932.7 eV from the Fermi level in copper (as given by the X-Ray Data Booklet).", "known_errors": "Our lab check was on faces of metals, clean and with atoms or small molecules. r²SCAN missed 19 measured shifts of the substrate's own top atoms by 0.07 eV on average, or 20% of their mean size (RPBE by 0.06 eV and PBEsol by 0.06 eV), and by 0.1 at most, and had the right sign in 15 of the 15 of 0.2 eV or more. It missed 34 binding energies by 0.20 eV on average, or 0.05% (RPBE by 0.26 eV and PBEsol by 0.27 eV), and by 0.7 at most. In a change of those from one species or surface to another it missed by 0.29 eV, or 23% of the changes' mean size. That met our own marks. It had no case like this one, with such a species on this sort of substrate, so these values' errors may be larger. On the molecules by which we chose the PAW files, r²SCAN's shifts differed on average from those of all-electron PySCF, whose whole core relaxes, by 0.18 eV for Si (7%; 6 molecules; 0.11 eV in the final-state part alone), 0.04 eV for N (1%; 8 molecules; 0.02 eV in the final-state part alone), 0.05 eV for C (1%; 10 molecules; 0.03 eV in the final-state part alone) and 0.09 eV for Cu (16%; 3 molecules; 0.10 eV in the final-state part alone). In tests on Al, Cu or Ru, a line moved by 0.02 eV on average and 0.07 at most with the holes twice as far apart, at the same coverage (6 holes, in PBEsol); by 0.01 eV on average and 0.02 at most with a finer k-mesh (6 holes, in PBEsol); by 0.04 eV on average and 0.14 at most with a cutoff of 600 eV and exact projectors (6 holes, in r²SCAN). At the top of a tall species the holes' distance moved one by 0.11 eV. No thicker slab of a metal was tested. No shift of a surface species from a free molecule was checked against measurements, and such a one also has the error of the face's vacuum level. The lines are for this coverage, and include the field of the species in the other cells. In three PBEsol tests outside metals, a quarter of the coverage moved a line by 0.14 to 0.37 eV, or 14 to 27% of the species' change to the vacuum level. A line also depends on its structure: bonds 0.02 Å shorter moved one molecule's Hf 4f by 0.22 eV.", "substrate": {"about": "Its own lines are of a hole in a supercell of 64 atoms of the bulk crystal, at the slab's calculated lattice. The scales' crystals have lattices of their own, so even a pure metal's line can differ a little from the one that sets its scale.", "binding_energy_eV": {"Cu 2p3/2": {"r²SCAN": 932.8, "RPBE": 932.81, "PBEsol": 932.81}}, "clean_face's_work_function_eV": {"r²SCAN": 4.59, "RPBE": 4.37, "PBEsol": 4.68}, "work_function_with_the_species_in_r²SCAN_eV": 2.9}, "lines": [{"line": "Si 2p3/2", "atom": "Si1", "which_is": "Si in SiMe2(NMe2)2, bonded to 2 N and 2 C", "atoms_like_it_with_itself": 1, "bond_lengths_ang": {"N": [1.78, 1.78], "C": [1.85, 1.87]}, "height_over_the_clean_face's_outermost_heavy_atom_ang": 3.2, "doubt": "With a hole in every cell the work function is under 2 eV, so the species probably draws too many electrons. In one such test, putting the holes twice as far apart cut those by 30%, and the line by 0.11 eV.", "binding_energy_eV": {"r²SCAN": 102.01, "RPBE": 101.95, "PBEsol": 101.83}, "shifts": [{"from": "free SiMe2(NMe2)2's Si bonded to 2 N and 2 C", "eV": {"r²SCAN": 0.66, "RPBE": 0.47, "PBEsol": 0.6}, "initial-state_part_in_r²SCAN_eV": 2.38, "final-state_part_in_r²SCAN_eV": -1.72}], "in_r²SCAN": {"bader_charge_without_and_with_the_hole_e": [2.91, 2.32], "species'_gain_of_bader_electrons_with_the_hole": 0.42, "correction_for_the_hole's_images_already_included_eV": -0.1}}, {"line": "N 1s", "atom": "N2", "which_is": "N in SiMe2(NMe2)2, bonded to 2 C and Si, and to Cu of the surface", "atoms_like_it_with_itself": 2, "bond_lengths_ang": {"C": [1.48, 1.48], "Si": [1.78], "surface Cu": [2.25]}, "height_over_the_clean_face's_outermost_heavy_atom_ang": 2.4, "doubt": "With a hole in every cell the work function is under 2 eV, so the species probably draws too many electrons. In one such test, putting the holes twice as far apart cut those by 30%, and the line by 0.11 eV.", "binding_energy_eV": {"r²SCAN": 399.67, "RPBE": 399.66, "PBEsol": 399.69}, "shifts": [{"from": "free SiMe2(NMe2)2's N bonded to 2 C and Si", "eV": {"r²SCAN": 0.6, "RPBE": 0.43, "PBEsol": 0.56}, "initial-state_part_in_r²SCAN_eV": 2.81, "final-state_part_in_r²SCAN_eV": -2.21}], "in_r²SCAN": {"bader_charge_without_and_with_the_hole_e": [-1.47, -1.31], "species'_gain_of_bader_electrons_with_the_hole": 0.4, "correction_for_the_hole's_images_already_included_eV": -0.06}}, {"line": "C 1s", "atom": "C3", "which_is": "C in SiMe2(NMe2)2, bonded to 3 H and N", "atoms_like_it_with_itself": 4, "bond_lengths_ang": {"H": [1.09, 1.1, 1.1], "N": [1.48]}, "height_over_the_clean_face's_outermost_heavy_atom_ang": 2.8, "doubt": "With a hole in every cell the work function is under 2 eV, so the species probably draws too many electrons. In one such test, putting the holes twice as far apart cut those by 30%, and the line by 0.11 eV.", "binding_energy_eV": {"r²SCAN": 286.05, "RPBE": 285.98, "PBEsol": 285.88}, "shifts": [{"from": "free SiMe2(NMe2)2's C bonded to 3 H and N", "eV": {"r²SCAN": -0.4, "RPBE": -0.6, "PBEsol": -0.45}, "initial-state_part_in_r²SCAN_eV": 1.83, "final-state_part_in_r²SCAN_eV": -2.23}], "in_r²SCAN": {"bader_charge_without_and_with_the_hole_e": [0.26, -0.8], "species'_gain_of_bader_electrons_with_the_hole": 0.42, "correction_for_the_hole's_images_already_included_eV": -0.05}}, {"line": "C 1s", "atom": "C4", "which_is": "C in SiMe2(NMe2)2, bonded to 3 H and Si", "atoms_like_it_with_itself": 2, "bond_lengths_ang": {"H": [1.09, 1.09, 1.1], "Si": [1.85]}, "height_over_the_clean_face's_outermost_heavy_atom_ang": 3.2, "doubt": "With a hole in every cell the work function is under 2 eV, so the species probably draws too many electrons. In one such test, putting the holes twice as far apart cut those by 30%, and the line by 0.11 eV.", "binding_energy_eV": {"r²SCAN": 284.87, "RPBE": 284.86, "PBEsol": 284.78}, "shifts": [{"from": "free SiMe2(NMe2)2's C bonded to 3 H and Si", "eV": {"r²SCAN": -0.12, "RPBE": -0.32, "PBEsol": -0.17}, "initial-state_part_in_r²SCAN_eV": 1.8, "final-state_part_in_r²SCAN_eV": -1.92}], "in_r²SCAN": {"bader_charge_without_and_with_the_hole_e": [-0.77, -1.46], "species'_gain_of_bader_electrons_with_the_hole": 0.42, "range_of_the_like_atoms'_initial-state_shifts_from_this_one_eV": [0.0, 0.2], "correction_for_the_hole's_images_already_included_eV": -0.08}}, {"line": "Cu 2p3/2", "atom": "Cu5", "which_is": "surface Cu bonded to 8 Cu, and to N of the species", "atoms_like_it_with_itself": 2, "bond_lengths_ang": {"Cu": "2.55 to 2.59", "species N": [2.25]}, "height_over_the_clean_face's_outermost_heavy_atom_ang": 0.2, "binding_energy_eV": {"r²SCAN": 932.39, "RPBE": 932.38, "PBEsol": 932.37}, "shifts": [{"from": "the substrate's own line", "eV": {"r²SCAN": -0.41, "RPBE": -0.43, "PBEsol": -0.44}, "initial-state_part_in_r²SCAN_eV": -0.62, "final-state_part_in_r²SCAN_eV": 0.21}], "in_r²SCAN": {"bader_charge_without_and_with_the_hole_e": [0.14, 0.62], "correction_for_the_hole's_images_already_included_eV": 0.0}}], "agreement_of_the_functionals": {"shifts_whose_sign_they_agree_on": 5, "shifts_whose_sign_they_disagree_on": 0, "their_mean_span": "0.16 eV, or 36% of the shifts' mean size"}, "clean_face's_top_atoms'_binding_energies_in_r²SCAN_eV": ["Cu bonded to 8 Cu, 0.0 Å deep: 932.43", "Cu bonded to 12 Cu, 1.7 Å deep: 932.76"], "structure": {"about": "In Å, with z along the outward normal. The atoms with lines are numbered, and the rest of the species and the slab's nearest atoms follow.", "cell_ang": [[10.07, 0.0, 0.0], [0.0, 10.07, 0.0], [0.0, 0.0, 21.0]], "atoms": ["Si1 0.00 0.00 0.00", "N2 -0.64 -1.46 -0.79", "C3 -2.04 -1.76 -0.42", "C4 1.85 -0.04 0.01", "Cu5 -0.53 1.29 -3.03", "C -0.58 0.01 1.78", "H -0.22 -0.89 2.30", "H -0.17 0.87 2.31", "H -1.66 0.03 1.89", "H 2.24 0.84 0.54", "H 2.31 -0.05 -0.98", "H 2.21 -0.92 0.55", "C -1.98 1.85 -0.40", "N -0.60 1.49 -0.79", "C 0.27 2.63 -0.42", "H -2.27 2.75 -0.95", "H -2.68 1.06 -0.68", "H -2.06 2.05 0.67", "H -0.13 3.54 -0.90", "H 1.28 2.49 -0.79", "H 0.28 2.80 0.67", "C 0.16 -2.64 -0.41", "H 1.19 -2.54 -0.77", "H -0.26 -3.53 -0.90", "H 0.16 -2.81 0.67", "H -2.71 -0.95 -0.71", "H -2.15 -1.95 0.66", "H -2.37 -2.66 -0.96", "Cu -0.54 -1.27 -3.03", "Cu -0.54 6.27 -3.28", "Cu -0.54 3.82 -3.28", "Cu 2.01 1.27 -3.27", "Cu 0.68 0.01 -4.91", "Cu -3.10 1.27 -3.27", "Cu -1.78 2.50 -4.95", "Cu -1.76 0.01 -4.91", "Cu 0.70 2.50 -4.95", "Cu -3.10 -1.24 -3.27", "Cu 2.01 -1.25 -3.27", "Cu -3.06 6.30 -3.26", "Cu -3.06 3.80 -3.26", "Cu 1.99 3.79 -3.27", "Cu 1.99 6.30 -3.27", "Cu -5.58 -1.24 -3.25", "Cu -5.58 1.27 -3.25"]}, "run_times": ["the ground state of a slab in VASP, in PBEsol and then RPBE and then r²SCAN (91 atoms): 2,353 s on 16 vCPUs (AMD EPYC).", "a core hole of a slab in VASP, in PBEsol and then RPBE and then r²SCAN, 5 runs (91 atoms): 1,853 to 2,953 s each on 16 vCPUs (AMD EPYC, Intel Xeon)."]}